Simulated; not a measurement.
{"formula": "HgPaCl4", "space_group": "Imma", "property": "relaxed structure and formation energy", "method": {"name": "r²SCAN+rVV10", "program": "dft", "known_error": "On compounds of Pa to Cm in our tests, with or without rVV10, it missed over 50 measured formation enthalpies by 0.07 to 0.08 eV per atom and 147 volumes by 2.2% on average. Its competing phases and elements may have used any of our builds. Put on one zero, their energies agreed within 0.13 meV per atom in nine of ten, but about one magnetic run in fifty ended in another state."}, "notes": ["The values with spin–orbit coupling rest on a further run, with no atom moved and the spins started along c. All the others leave it out. With Pa to Cm we haven't tested the coupling's effect on the formation energy against measurement, and it can differ much between functionals and between programs.", "The hull is built from a list of measured and predicted phases of these elements, in the same method. Most of those were relaxed by a learned potential and then loosely by DFT, which in a few left the potential's cell as it was.", "In our tests the cohesive energies of Th to Cm missed by up to 1 eV per atom.", "A label such as Cl1 counts that element's sites, in the structure's order.", "Our list of phases has no other structure of this formula, so none was compared.", "Few compounds of Pa have been made, so a missing competing phase is likelier than usual.", "A partly filled 5f shell has several states in r²SCAN, and a calculation can end in one that is up to 0.1 eV per atom above the lowest, with another gap and another ranking of the magnetic orders.", "The moments on protactinium are the spins alone, without the orbital moment, which opposes the spin and is usually as large or larger. The real moments on protactinium, and their order, may be quite different, or they may vanish.", "Protactinium has no stable isotope, so this crystal is radioactive.", "With spin–orbit coupling a gap in r²SCAN+rVV10 is usually too narrow, so it needn't be nearer the real one than the gap without.", "r²SCAN+rVV10 can choose the wrong magnetic order, or give one to a crystal that really has none."], "caution": "Some of these results are doubtful; see the notes after them.", "values": {"formation_energy_eV_per_atom": -1.753, "energy_above_hull_meV_per_atom": 161, "cohesive_energy_eV_per_atom": 3.89, "band_gap_eV": 0.9, "gap_is_direct": true, "least_direct_gap_eV": 0.9, "density_g_per_cm3": 4.71, "volume_Å3_per_atom": 33.72, "magnetic_order": "ferromagnetic", "kind_of_order_is_decided_in_this_method": false, "net_moment_μB_per_formula_unit": 1.0, "formation_energy_with_spin_orbit_eV_per_atom": -1.734, "band_gap_with_spin_orbit_eV": 0.73, "dimensions_of_bonding": 3, "is_polar": false, "nearest_neighbours_Å": {"Pa–Cl": 2.53, "Hg–Cl": 3.63}, "neighbours": {"Hg": "8 Cl (4 at 3.63, 2 at 3.79 and 2 at 3.94 Å) and 2 Hg at 3.78 Å", "Pa": "6 Cl (2 at 2.53 and 4 at 2.73 Å) [PaCl₆ octahedron]", "Cl1": "2 Pa at 2.73 Å (127° apart) and 2 Hg at 3.63 Å", "Cl2": "1 Pa at 2.53 Å and 2 Hg at 3.79 and 3.94 Å"}, "lowest_mixture_of_other_formulas": [{"formula": "PaCl4", "space_group": "I4_1/a", "share_of_atoms": 0.833, "formation_energy_eV_per_atom": -2.297, "structure_is_by_analogy": true}, {"formula": "Hg", "share_of_atoms": 0.167}], "energy_above_that_mixture_meV_per_atom": 161}, "structure": {"cell": {"a": 7.54, "b": 17.322, "c": 6.196}, "sites": [["Hg", "4e", 0, 0.25, 0.2683], ["Pa", "4a", 0, 0, 0], ["Cl", "8g", 0.25, 0.0709, 0.25], ["Cl", "8h", 0, 0.1168, 0.7537]], "relaxed_in": "r²SCAN+rVV10", "before_relaxation": {"source": "a calculated one from the Alexandria database", "space_group": "C2/c", "cell": {"a": 20.793, "b": 6.495, "c": 7.655, "beta": 106.88}, "sites": [["Hg", "4e", 0, 0.0486, 0.25], ["Pa", "4c", 0.25, 0.25, 0], ["Cl", "8f", 0.1439, 0.4643, 0.9178], ["Cl", "8f", 0.1926, 0.0021, 0.7032]]}}, "notes_on_the_results": {"notes": ["DFT reaches this structure both by itself and after a learned potential has taken the relaxation's first steps. No distortion of lower symmetry was looked for, except any that an order of spins or orbitals brings, so the crystal may be unstable against one.", "Another state ties with parallel spins, which are shown by convention.", "The lowest orders that were compared lie within 1 meV per magnetic atom of each other, so in this method the crystal would order only below about 10 K, if at all, unless other pairs of spins couple more strongly.", "The crystal's relaxation began in space group C2/c with 12 atoms in the primitive cell, and ended within 0.03 Å of the higher symmetry of space group Imma.", "Through its 8 Cl, Hg shares faces with 2 Pa, edges with 4 Hg, and corners with 6 Pa. Through its 6 Cl, Pa shares faces with 2 Hg, and corners with 6 Hg and 4 Pa (Pa–Cl–Pa 127°).", "The crystal's strongest bonds, judged by their lengths, formed layers before its relaxation, and now form a three-dimensional network. A bond that joins them, Hg–Cl, has shortened from 4.48 to 3.63 Å.", "The formation energy is relative to solid Hg, tetragonal Pa and Cl₂ molecules.", "The PaCl₄ in the mixture lies 2 meV per atom below a measured form, which is in space group I4_1/amd (COD 4031206).", "The magnetic order is undecided, since the lowest states are too close to rank with confidence.", "The band gap is direct, at Γ. Both edges of the gap belong to the majority spin. The conduction bands are as low at the zone-boundary point k = (0, 1, 0), to within 0.01 eV. r²SCAN puts the filled 5f levels of protactinium too high and the empty ones too low, so the real gap may be much wider than r²SCAN's, as it was by 1.5 to 2 eV in our tests of three dioxides. Here k is in the reciprocal axes of the conventional cell.", "Spin–orbit coupling changes the gap by at most a third, and on average narrows the direct gaps by under a third of the least one, so the bands are taken not to be inverted by it."]}, "run_times": {"relaxation_and_ground_state": ["The learned potential PET-MAD, first guess at the structure, which DFT may not use (12 atoms): 12 s on 4 vCPUs (AMD EPYC).", "r²SCAN+rVV10 single point, 4 runs (12 atoms): from 24 s (32 k-points, light settings) to 44 s (24 k-points, spin-polarised) on 4 vCPUs (Intel Xeon), summing to 2.2 min.", "r²SCAN+rVV10 single point, 19 runs (spin-polarised): from 6 s (12 atoms, 32 k-points, light settings) to 51 s (24 atoms, 24 k-points, light settings) on 16 vCPUs, summing to 6.5 min.", "r²SCAN+rVV10 relaxation, 11 runs (spin-polarised): from 13 s (12 atoms, 24 k-points, 2 steps) to 55 s (12 atoms, 48 k-points, 9 steps) on 16 vCPUs, summing to 5.0 min.", "r²SCAN+rVV10 single point with band energies, 3 runs (12 atoms, spin-polarised): from 13 s (100 k-points, bands at 21 k-points) to 33 s (100 k-points, bands at 125 k-points) on 16 vCPUs, summing to 59 s.", "r²SCAN+rVV10+SOC single point with band energies, 2 runs (12 atoms, 32 k-points): 43 s (bands at 13 k-points) and 65 s (with a search for the band edges over many further k-points) on 16 vCPUs (Intel Xeon).", "Together these used 4.0 vCPU-hours."]}}